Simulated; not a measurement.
{"step": "CCHCHCHC* → CCHCHCC* + H*", "covered_by": "O*, 8 in the cell, or 8.5 a nm²", "face": "NiAl(110)", "about": "Part of a network of reactions for the thermal atomic layer deposition of NiAl on itself. The slab was cut from the crystal at rev-vdW-DF2's lattice (a = 2.881 Å), and is 6.2 Å thick, with its lowest 50% of atoms held and Al and Ni outermost. In rev-vdW-DF2 it had the lowest surface energy of 8 endings of 5 low-index faces that aren't polar, each in its smallest cell, at chemical potentials midway between those of the film's equilibria with its two neighbouring solids. In rev-vdW-DF2's tests of this slab with Cl, CO and an adatom, a finer k-mesh than the energies' moved an energy of adsorption by up to 0.02 eV (1.2%), a wider cell (where the site was the same) by 0.01 eV (1.1%), and more held layers by 0.04 eV (2.9%), where the percentages are of those energies' mean size.", "method": "Plane-wave PAW DFT in our DFT code. rev-vdW-DF2 made the structures and vibrations, from starts that learned potentials proposed, and r²SCAN+rVV10, optB88-vdW and RPBE are single points on those structures. optB88-vdW is close kin to rev-vdW-DF2, so their agreement shows little. RPBE has no dispersion, so it binds large fragments too weakly, to the slab and to each other. A star marks what is adsorbed. Energies are electronic, with no zero-point energy unless they say so. PET-MAD ran with D3 dispersion. The slab is Al32Ni32, with its lowest 32 atoms held, in a cell of 0.94 nm² by 22.5 Å, with a dipole correction. Its k-mesh is 2×2 shifted for structures and 3×3 for energies, which are extrapolated from a Gaussian smearing of 0.2 eV. Each energy had a search for lower electronic states. rev-vdW-DF2's also tested for a magnet, and the other methods have spin only where it found one. In a bond or a structure the slab's atoms are marked (s) and the layer's (l), and z is from the slab's highest atom under the layer alone. Atoms count as bonded within 1.22 times the sum of their covalent radii plus 0.1 Å, and hollows of different stacking aren't told apart. Wavenumbers are with the slab held still, so by the reduced mass the stretch of a bond to one of its atoms is too low, by up to about half where that atom is much the lighter. The layer is held still too, so the stretch of a heavy atom's bond to one of its light atoms can be several times too low. The layer's copies are spectators, and whatever the equation names is added to them. Every structure has that same count, which stay whole on the slab but are arranged anew, and its energy is taken against the layer alone, as its own search arranged it, which needn't be the lowest way. What is added can squeeze the spectators into the rest of a small cell, which can cost more than on a wide face at this coverage. Only a metal atom that is added, bare or in a complex, may bond to spectators, and not if one of its ligands is their like. Any other bond to one counts as another species, and so as another step. Whether such a layer would form, or last at a process's temperature, isn't tested here. Each reactant and product is at its lowest found, in a cell of its own with the whole layer.", "the_layer_alone_in_rev-vdW-DF2": {"copies_by_their_bonds": {"O to 2 Al and 1 Ni": 8}}, "search": "The learned potential PET-MAD began 18 scans and 40 guesses with the bonds half made, tried tops in 112 further arrangements of the spectators, and refined the lowest. DFT tried 3 of its lowest paths, and a lower one may exist. Moves between sites, of the spectators too, are taken to be faster than the step.", "known_errors": ["Against 15 barriers of small molecules on Ru, Rh, Ir and NiAl, derived from measurements (three are those of functionals that match molecular beams, one of them RPBE), the mean absolute error was 0.41 eV (46% of the mean size) in rev-vdW-DF2, 0.50 (55%) in r²SCAN+rVV10, 0.35 (39%) in optB88-vdW and 0.16 (18%) in RPBE. On average rev-vdW-DF2 put the 7 from the gas 0.56 eV (77%) too low, the 5 splittings on the surface 0.29 eV (31%) too low and the 3 recombinations 0.28 eV (22%) too high. In rev-vdW-DF2, 29 differences between them of over 0.2 eV (0.87 on average) were 58% off, and 86% had the right sign. So rev-vdW-DF2 missed our pass mark (0.2 eV and 25%, with differences under 50% off and 85% right in sign). RPBE met it. Trends between faces are barely tested. No measured case had a halogen, a precursor or a large ligand, or was on Mo or a silicide.", "That check is of clean faces. Among spectators only two values were checked, water's binding among O on Ru and CO's barrier to burning among O on Rh (with 0.44 of a layer, against the measured 0.5), and the mean absolute error was 0.18 eV (20% of the mean size) in rev-vdW-DF2, 0.33 (37%) in r²SCAN+rVV10, 0.18 (21%) in optB88-vdW and 0.27 (30%) in RPBE. These are too few for a pass.", "A lower arrangement may exist. A fragment that is no step's reactant has seldom had such a start.", "Of 161 random states and tops on covered faces, a search twice as long from another seed found one lower by over 0.1 eV for 29 (18%), by 1.12 eV at most, and only a higher one for 25. It found one for 1 of the 2 that had none.", "In 14 random cases with no spin in the narrower cells, VASP's r²SCAN+rVV10 gave the saddles' heights over their two ends within 0.008 eV of this program's on average (1.0% of their mean size), and 0.04 eV at worst."], "outcome": "The top is a saddle that was converged on DFT's forces, with a negative curvature along its mode. DFT relaxations from its two sides gave the structures before and after it. Those could stop at 0.05 eV/Å, so either may be a shelf and no true minimum.", "top_above_the_reactants_eV": {"covered": {"rev-vdW-DF2": 2.5, "r²SCAN+rVV10": 2.63, "optB88-vdW": 2.43, "RPBE": 2.79, "range": "0.36 eV, 14% of their mean size (0.20 eV without RPBE)"}, "clean": {"rev-vdW-DF2": 2.03, "r²SCAN+rVV10": 2.03, "optB88-vdW": 2.14, "RPBE": 2.31}}, "top_above_the_products_eV": {"covered": {"rev-vdW-DF2": 1.15, "r²SCAN+rVV10": 1.43, "optB88-vdW": 1.03, "RPBE": 1.2, "range": "0.40 eV, 33% of their mean size (0.40 eV without RPBE)"}, "clean": {"rev-vdW-DF2": 1.3, "r²SCAN+rVV10": 1.34, "optB88-vdW": 1.4, "RPBE": 1.45}}, "reaction_energy_eV": {"covered": {"rev-vdW-DF2": 1.35, "r²SCAN+rVV10": 1.2, "optB88-vdW": 1.4, "RPBE": 1.59, "range": "0.39 eV, 28% of their mean size (0.20 eV without RPBE)", "signs": "agree"}, "clean": {"rev-vdW-DF2": 0.73, "r²SCAN+rVV10": 0.68, "optB88-vdW": 0.74, "RPBE": 0.86}}, "rise_of_the_top_from_the_clean_face_eV": {"rev-vdW-DF2": 1.08, "r²SCAN+rVV10": 1.19, "optB88-vdW": 0.8, "RPBE": 1.12, "range": "0.39 eV, 37% of their mean size (0.39 eV without RPBE)", "signs": "agree"}, "rates": {"about": "By transition-state theory, at kT/h over the highest in free energy of the top and the two sides, with no tunnelling, diffusion or count of equivalent paths. Where two fragments meet, a constant is per site, and is to be multiplied by both coverages. The adsorbate's atoms vibrate harmonically on a rigid slab, with imaginary modes and those under 50 cm⁻¹ raised to that, which understates the entropy of what is loosely bound. They leave out the layer's own vibrations and the entropy of its arrangements.", "°C": [200, 300, 400], "forward": {"rev-vdW-DF2_zero_point_change_to_the_top_eV": -0.2, "rev-vdW-DF2_prefactor_over_the_top_at_300_°C_per_s": "1.1e+13", "log10_rate_constant_per_s": {"rev-vdW-DF2": [-11.5, -7.2, -4.1], "r²SCAN+rVV10": [-13.0, -8.3, -5.1], "optB88-vdW": [-10.8, -6.6, -3.6], "RPBE": [-14.6, -9.7, -6.2], "range": [3.8, 3.1, 2.6], "range_without_RPBE": [2.2, 1.7, 1.5]}}, "backward": {"rev-vdW-DF2_zero_point_change_to_the_top_eV": -0.08, "rev-vdW-DF2_prefactor_over_the_top_at_300_°C_per_s": "7.1e+12", "log10_rate_constant_per_s": {"rev-vdW-DF2": [1.5, 3.5, 4.9], "r²SCAN+rVV10": [-1.6, 1.0, 2.8], "optB88-vdW": [2.7, 4.5, 5.8], "RPBE": [0.9, 3.0, 4.5], "range": [4.3, 3.5, 3.0], "range_without_RPBE": [4.3, 3.5, 3.0]}}}, "in_rev-vdW-DF2": {"apart": {"CCHCHCHC*": "C to 2 Al and 2 Ni (×2)", "CCHCHCC*": "C to 2 Al and 2 Ni (×2); C to 1 Ni", "H*": "H to 1 Al and 2 Ni"}, "along_the_path": {"before": {"eV_against_the_top_on_the_structures_mesh": -2.22, "parting_C6–H7_Å": 1.1, "bonded": "C to 2 Al and 2 Ni (×2)"}, "top": {"eV_against_the_top_on_the_structures_mesh": 0.0, "parting_C6–H7_Å": 1.49, "bonded": "C to 2 Al and 2 Ni (×2); C to 1 Al and 1 Ni; H to 1 Al"}, "after": {"eV_against_the_top_on_the_structures_mesh": -1.08, "parting_C6–H7_Å": 2.84, "bonded": "C to 2 Al and 2 Ni (×2); C to 1 Ni; H to 2 Al and 1 Ni"}}, "at_the_top": {"bonds_to_the_slab_Å": {"C1–Ni(s)": [1.82, 1.96], "C1–Al(s)": [2.16, 2.42], "C6–Ni(s)": [2.06], "C6–Al(s)": [2.33], "H7–Al(s)": [1.85], "C8–Ni(s)": [1.91, 2.06], "C8–Al(s)": [2.05, 2.11]}, "own_bonds_Å": {"C1–C2": 1.42, "C2–H3": 1.09, "C2–C4": 1.37, "C4–H5": 1.09, "C4–C6": 1.44, "C6–C8": 1.36}, "bader_charge_e": -2.35, "bader_charges_e": {"C1": -0.89, "C2": 0.01, "H3": 0.07, "C4": 0.02, "H5": 0.07, "C6": -0.29, "H7": -0.28, "C8": -1.06}, "work_function_eV": {"the_layer_alone": 5.76, "with_it": 4.8}, "wavenumbers_cm-1": "1104i 140 223 238 302 380 385 423 489 494 575 722 756 825 887 963 1084 1155 1316 1332 1424 1492 3049 3097", "to_the_nearest_spectators_Å": ["C1–O(l) 2.90", "C8–O(l) 2.92", "C1–O(l) 2.99"], "structure_Å": "C1 0.00 0.00 0.93; C2 0.00 -0.40 2.30; H3 0.33 0.28 3.09; C4 -0.48 -1.67 2.54; H5 -0.55 -2.14 3.52; C6 -0.79 -2.39 1.33; H7 0.52 -3.01 1.00; C8 -1.84 -2.76 0.56; Al(s) 1.49 -1.50 -0.24; Al(s) -1.89 0.85 0.31; Ni(s) -0.84 -1.21 -0.36; Ni(s) 0.57 0.91 -0.54; Al(s) -0.39 -4.06 -0.24; Al(s) -3.51 -1.61 0.19; Ni(s) -2.79 -3.88 -0.65; O(l) 2.78 -0.80 0.74; O(l) -0.72 -5.44 0.84; O(l) -1.66 2.49 0.86"}}, "notes_on_the_results": {"doubts": ["The top, with the layer, moves an atom of the slab by about 1.25 Å, so it doesn't simply lie on the face as that was cut."]}, "run_times": ["a search for a fragment's layers with the learned potential PET-MAD (80 atoms): 1,300 s on 16 vCPUs (AMD EPYC).", "anneals by molecular dynamics, and relaxations with a learned potential, and not DFT (72 atoms): 71 s on one shared H100.", "relaxations with a learned potential, and not DFT (72 atoms): 1 s on one shared H100.", "rev-vdW-DF2 relaxation of a slab in our DFT code, 5 runs (72 atoms): 26 to 66 s each on 16 vCPUs (AMD EPYC, Intel Xeon).", "rev-vdW-DF2 single point on a slab in our DFT code, with a search for lower electronic states, 3 runs (72 to 80 atoms): 20 to 417 s each on 16 vCPUs (AMD EPYC).", "a search for a fragment's poses with the learned potential PET-MAD (72 atoms): 406 s on 16 vCPUs (AMD EPYC).", "a search for a step's saddles with the learned potential PET-MAD, 2 runs (72 to 80 atoms): 805 to 1,569 s each on 16 vCPUs (AMD EPYC).", "a search for a fragment's poses among spectators with the learned potential PET-MAD (80 atoms): 435 s on 16 vCPUs (Intel Xeon).", "rev-vdW-DF2 search for a saddle and its ends in our DFT code, with the learned potential PET-MAD choosing the steps (80 atoms): 1,178 s on 16 vCPUs (Intel Xeon).", "r²SCAN+rVV10 single point on a slab in our DFT code, with a search for lower electronic states, 2 runs (72 to 80 atoms): 71 to 238 s each on 16 vCPUs (AMD EPYC, Intel Xeon).", "optB88-vdW single point on a slab in our DFT code, with a search for lower electronic states, 2 runs (72 to 80 atoms): 22 to 31 s each on 16 vCPUs (AMD EPYC).", "RPBE single point on a slab in our DFT code, with a search for lower electronic states, 2 runs (72 to 80 atoms): 17 to 25 s each on 16 vCPUs (AMD EPYC).", "rev-vdW-DF2 force constants of an adsorbate by finite differences in our DFT code, 2 runs (80 atoms): 381 to 482 s each on 16 vCPUs (Intel Xeon)."]}